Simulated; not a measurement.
{"formula": "Ba2AgN", "space_group": "Cmcm", "property": "optical response and colour of a metal", "method": {"name": "r²SCAN+rVV10", "program": "dft", "known_error": "In our tests on 21 metals, its reflectance near 633 nm missed the measured one by 4 percentage points in the median, but by 19 to 28 in copper, TiN and AuAl₂, and in an earlier test by 38 in VN."}, "notes": ["The spectrum is that of independent particles, without local fields or spin–orbit coupling. The free electrons' damping isn't calculated, but taken as 0.1 eV. The transitions between bands are smeared by 0.1 eV, and their lifetimes, which would smooth peaks and dips, are left out.", "A reflectance is a flat surface's at normal incidence, and the colour is that of its mirror reflection in daylight. They and ε are means over polarisations. The film is free-standing and has that mean ε, and the sunlight is AM1.5G. The sphere is far smaller than the wavelength, and a value for a range is a mean over photon energy.", "r²SCAN+rVV10 puts the filled d bands of Ag too high, so any transitions from them begin too low, in a true metal by some tenths of an eV."], "caution": "Some of these results are doubtful; see the notes after them.", "structure": {"cell": {"a": 3.851, "b": 20.323, "c": 5.631}, "sites": [["Ba", "4c", 0, 0.1026, 0.25], ["Ba", "4c", 0, 0.2874, 0.25], ["Ag", "4c", 0, 0.4645, 0.25], ["N", "4c", 0, 0.6941, 0.25]], "relaxed_in": "r²SCAN+rVV10", "starting_structure": "a calculated one from the Open Quantum Materials Database"}, "values": {"unscreened_plasma_energy_of_free_electrons_eV": null, "polarisation_of_plasmon_and_onset": "none, as they are those of the mean ε", "lowest_plasmon_eV": null, "interband_onset_eV": null, "reflectance_percent": {"450 nm": 47, "550 nm": 47, "633 nm": 46, "650 nm": 46}, "permittivity_at_633_nm": {"ε1": 6.4, "ε2": 16}, "interband_ε2": {"0.5 eV": 6.0, "0.75 eV": 5.6, "1 eV": 8.2, "1.25 eV": 8.2, "1.5 eV": 10, "2 eV": 15, "3 eV": 5.6, "5 eV": 3.2}, "colour_CIELAB": {"L*": 74, "a*": -4, "b*": 0, "C*": 4}, "sunlight_absorbed_by_an_opaque_piece_percent": 59, "daylight_through_a_10_nm_film_percent": 28, "width_of_hyperbolic_range_eV": 0.0, "absorption_of_a_small_sphere_in_water_um2_per_um3": {"400 to 700 nm": 23, "700 to 1350 nm": 4.1}, "mean_interband_ε2_from_800_to_2500_nm": 7.4}, "ground_state": {"method": "r²SCAN+rVV10", "program": "dft", "energy_above_hull_meV_per_atom": 46, "magnetic_order": "none"}, "notes_on_the_results": {"notes": ["In this method it is a semimetal, whose few free carriers depend on how the Fermi level is smeared. Their plasma energy comes out about 0.9 eV (1.2 along a, 0.6 along b and 0.8 along c), which is too rough to count as a value, and the plasmon gets none either.", "Up to 8 eV, the mean ε₂ of the transitions between bands has local peaks of 17 at 2.3 eV and 4.2 at 6.9 eV. It is already over 1 at 0.3 eV, the lowest energy that is looked at, so no onset is given.", "At 633 nm, depending on the polarisation, it reflects 44% along a, 46% along b and 47% along c, a contrast of 3 points.", "Between 0.5 and 5 eV, a small sphere of it in water absorbs with its most prominent peak at 4.44 eV, where its cross-section for each volume is 69 μm² per μm³ and ε is −1.5 + 4.1i for the polarisation that absorbs most. The sphere's plasmon needs ε₁ near −3.5 and a small ε₂.", "From 3.69 eV to 4.70 eV, ε₁ is negative for one polarisation and positive for another, and that is the widest of several such stretches. But to count as hyperbolic it has to be larger in size than ε₂ in both, and no such range is 0.05 eV wide. Within that stretch it comes nearest at 4.44 eV, where ε is −1.5 + 4.1i along a, −0.35 + 3.1i along b and 1.9 + 3.3i along c.", "The remaining notes are on the crystal's structure and ground state.", "The ground state's bands, in r²SCAN+rVV10, touch or overlap only slightly, and that functional can close a real gap."]}, "run_times": {"this_property": ["r²SCAN+rVV10 single point with independent-particle optics (8 atoms, 336 k-points, 168-point k-mesh for the optics, 126 bands, k·p interpolation between the k-points): 76 s on 4 vCPUs (AMD EPYC)."]}}